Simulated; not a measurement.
{"formula": "BaPdCuAl5", "space_group": "Imm2", "property": "Bader charges", "method": {"name": "r²SCAN, with Bader's analysis of the density", "program": "our DFT code", "known_error": "In our tests on over 100 crystals, our DFT code's and VASP's mean charges of an element differed by 0.01 e in the median, and by about 0.3 e at most, in perchlorates, where our DFT code's match a calculation with all the electrons."}, "notes": ["Sites are numbered by element in the order of the structure's list, and are given only where an element's atoms differ by 0.05 e or more.", "A Bader charge is not an oxidation state: in a salt it's usually smaller, and in an alloy it also counts how the atoms share the space.", "Our own script averages the atoms' charges, and gives any maximum of the density on a bond between two like atoms of a non-metal or metalloid to those atoms.", "Electrons between the atoms, as in an electride, count as an atom's unless the density has a maximum there."], "values": {"mean_charges_e": {"Ba": 1.16, "Pd": -3.42, "Cu": -2.5, "Al": 0.95}, "charges_of_unlike_sites_e": {"Al1": 1.11, "Al2": 0.81, "Al3": 1.02}, "mean_basin_volumes_Å3": {"Ba": 25.5, "Pd": 33.6, "Cu": 26.5, "Al": 13.7}}, "structure": {"cell": {"a": 4.152, "b": 7.311, "c": 10.163}, "sites": [["Ba", "2a", 0, 0, 0], ["Pd", "2b", 0, 0.5, 0.2278], ["Cu", "2b", 0, 0.5, 0.7603], ["Al", "2b", 0, 0.5, 0.9918], ["Al", "4d", 0, 0.1842, 0.3383], ["Al", "4d", 0, 0.187, 0.6567]], "relaxed_in": "r²SCAN", "starting_structure": "a calculated one from the Open Quantum Materials Database"}, "ground_state": {"method": "r²SCAN", "program": "our DFT code", "energy_above_hull_meV_per_atom": 0, "magnetic_order": "none"}, "run_times": {"this_property": ["Our DFT code, r²SCAN single point with Bader charges (8 atoms, 576 k-points): 36 s on 4 vCPUs (AMD EPYC)."]}}